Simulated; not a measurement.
{"formula": "CoSc2IrO8", "space_group": "Cmmm", "property": "lattice thermal conductivity", "of": {"temperature_K": 600}, "method": {"name": "the phonons' Boltzmann equation with three-phonon, four-phonon and isotope scattering but none by electrons or spins, and wave-like tunnelling between branches, on forces from r²SCAN+U", "program": "The DFT code, phono3py 4.13 and FourPhonon 1.3, with our own scripts for the force constants", "known_error": "In our test on six metals, against the lattice's part in published calculations that have the electrons' scattering, three came within 15% and three were about 2 to 4 times too high, and four carbides and nitrides that we checked for their high values were 4 to 9 times too high."}, "notes": ["Co and Ir are ordered here on sites with like surroundings, over which a real sample may mix them at random. The conductivity is the ordered model's. Scattering by disorder is left out, so the disordered alloy's may be several times lower, above all where it mixes unlike masses.", "The conductivity is a mean over directions, for the perfect lattice as it is at 0 K, whether or not that survives to this temperature.", "The force constants were fitted to the forces in 118 randomly displaced supercells, without the long-range forces of Born charges, which need a gap.", "The forces are those of the ferrimagnetic state that was calculated, at 0 K. Heat that the spins carry is left out, and so is their scattering of phonons. That scattering would lower the lattice's part, above all where the spins are disordered.", "The strongest bonds set the cubic forces' share, which says little of a loosely held atom.", "The carriers' medians are weighted by the heat that each mode carries, and that of the free path needn't be the product of the other two. These medians follow whichever modes still carry the heat, so more scattering can raise them.", "Branches are counted from the lowest at each wavevector.", "The phonons' mesh has 686 wavevectors, and a listed mode's share of the heat is that of all its equivalent wavevectors together. The modes nearest Γ also stand for the longer waves that the mesh misses, so their shares, and those of the lowest frequencies, depend on the mesh.", "Tunnelling between branches is in the conductivity, and is left out of the shares of the heat and of the medians.", "An element's sites are numbered in the order in which the structure lists them.", "The heat capacity and the diffusivity too are the vibrations' alone.", "The supercells' electrons are smeared by 0.2 eV, which weakens any anomaly that comes from the Fermi surface.", "Wavevectors q are in the reciprocal axes of the conventional cell.", "The values leave out spin–orbit coupling.", "The remaining notes are on the crystal's structure and ground state.", "The magnetic orders were compared without spin–orbit coupling, which is strong on Ir, and can change which is lowest.", "r²SCAN+U can choose the wrong magnetic order, or give one to a crystal that really has none."], "caution": "Some of these results are doubtful; see the notes after them.", "values": {"conductivity_W_per_m_K": 4.5, "conductivity_by_axis_W_per_m_K": {"a": 4.9, "b": 4.1, "c": 4.5}, "isotopically_pure_conductivity_W_per_m_K": 4.5, "conductivity_in_100_nm_grains_W_per_m_K": 3.7, "conductivity_by_axis_within_one_100_nm_grain_W_per_m_K": {"a": 3.9, "b": 3.4, "c": 3.9}, "frequency_below_which_heat_is_carried_in_100_nm_grains_cm-1": {"50%": 92, "90%": 324}, "percent_of_heat_by_the_lowest_three_branches_in_100_nm_grains": 72, "lattice_thermal_diffusivity_mm2_per_s": 1.3, "isochoric_heat_capacity_MJ_per_m3_K": 3.4, "heat_carriers": {"median_free_path_nm": 12, "median_speed_km_per_s": 3.5, "median_lifetime_ps": 3.3, "percent_of_heat_capacity_that_carries_half_the_heat": 1.1}, "frequency_below_which_heat_is_carried_cm-1": {"50%": 81, "90%": 270}, "percent_of_heat_by_frequency_cm-1": {"0 to 50": 20, "50 to 100": 43, "100 to 150": 18, "150 to 200": 4, "200 to 250": 3, "250 to 300": 2, "300 to 350": 2, "350 to 400": 2, "over 400": 5}, "percent_of_heat_by_branch": {"1": 34, "2": 27, "3": 16, "4": 3, "5": 2, "6": 2, "7 to 36": 17}, "modes_that_carry_the_most_heat": [{"branch": 1, "at": "q = (1/7, 0, 0)", "equivalent_wavevectors": 2, "frequency_cm-1": 18, "speed_km_per_s": 2.4, "lifetime_ps": 110, "percent_of_heat": 2.6}, {"branch": 3, "at": "q = (1/7, 1/7, 0)", "equivalent_wavevectors": 4, "frequency_cm-1": 65, "speed_km_per_s": 7.1, "lifetime_ps": 7.1, "percent_of_heat": 2.5}, {"branch": 1, "at": "q = (0, 1/7, 1/7)", "equivalent_wavevectors": 4, "frequency_cm-1": 36, "speed_km_per_s": 4.0, "lifetime_ps": 20, "percent_of_heat": 2.3}, {"branch": 3, "at": "q = (1/7, 0, 0)", "equivalent_wavevectors": 2, "frequency_cm-1": 62, "speed_km_per_s": 7.9, "lifetime_ps": 8.4, "percent_of_heat": 2.2}, {"branch": 2, "at": "q = (0, 0, 1/7)", "equivalent_wavevectors": 2, "frequency_cm-1": 33, "speed_km_per_s": 4.3, "lifetime_ps": 28, "percent_of_heat": 2.2}, {"branch": 2, "at": "q = (1/7, 0, 0)", "equivalent_wavevectors": 2, "frequency_cm-1": 32, "speed_km_per_s": 4.2, "lifetime_ps": 27, "percent_of_heat": 2.0}, {"branch": 2, "at": "q = (1/7, 1/7, 0)", "equivalent_wavevectors": 4, "frequency_cm-1": 53, "speed_km_per_s": 5.9, "lifetime_ps": 7.1, "percent_of_heat": 1.7}, {"branch": 1, "at": "q = (0, 1/7, 0)", "equivalent_wavevectors": 2, "frequency_cm-1": 15, "speed_km_per_s": 2.0, "lifetime_ps": 100, "percent_of_heat": 1.7}], "heat_capacity_weighted_anharmonic_linewidth_percent_of_frequency": 5.2, "cubic_forces_at_classical_thermal_displacements_percent_of_harmonic": 21, "four_phonon_percent_of_heat_carrying_phonons_scattering": 12, "tunnelling_percent_of_conductivity": 12}, "structure": {"cell": {"a": 6.407, "b": 6.72, "c": 6.303}, "sites": [["Co", "2a", 0, 0, 0], ["Sc", "4l", 0, 0.5, 0.2433], ["Ir", "2d", 0, 0, 0.5], ["O", "4g", 0.2845, 0, 0], ["O", "4h", 0.2931, 0, 0.5], ["O", "8n", 0, 0.1867, 0.2738]], "relaxed_in": "r²SCAN+U (U = 2.3 eV on Co)", "starting_structure": "a calculated one from the Alexandria database"}, "ground_state": {"method": "r²SCAN+U", "program": "dft", "energy_above_hull_meV_per_atom": 95, "magnetic_order": "ferrimagnetic"}, "notes_on_the_results": {"notes": ["In r²SCAN+U the crystal has no gap, or one of under 0.1 eV. Heat that electrons carry, which is most of a good metal's, is left out, and so is their scattering of phonons. In our test, InAs, InSb and black phosphorus, whose calculated gaps are under 0.1 eV, came within 13% of their measured conductivities. Cu, TiC and θ-TaN came within 15% of the lattice's part in published calculations that have that scattering, but W was 4 times as high. Al was about 2 to 3.5 times as high as published even without it. TiN, HfN, TaC and NbC, which were checked for their high values, were 4 to 9 times as high as published lattice parts.", "The conductivity would be 13% higher without four-phonon scattering, and unchanged in the relaxation-time approximation.", "Our own correction for the longest sound waves, which phono3py's mesh samples poorly, gives 10% of the conductivity.", "The grains' walls are taken to scatter every phonon. The conductivity in grains includes 0.56 W/(m K) of tunnelling, which was calculated again with the walls' scattering added to the modes' widths. The values by axis within one grain include tunnelling.", "Tunnelling isn't calculated again for the mean values without four-phonon scattering and with one isotope of each element, but is held at 0.56 W/(m K).", "By the fitted force constants, the lowest optical mode at Γ is 107 cm⁻¹, with 100% of its kinetic energy on O (45% on O3 and 39% on O2); and the lowest mode of the waves that double the cell, at the zone-boundary point q = (1, 0, 0), is 62 cm⁻¹, moving the atoms mostly along a, with 45% of its kinetic energy on Ir, 23% on Sc, 17% on O and 15% on Co. A mode can be low because its atoms are heavy, so these shares needn't show which atom is held most loosely.", "At 600 K its phonons are strongly damped. Heat then also shifts their frequencies, which is left out, and can change the value by a third or more.", "A separate calculation of its harmonic spectrum, by frozen waves, found no imaginary mode at its own wavevectors.", "The remaining notes are on the crystal's structure and ground state.", "The crystal comes out as a metal with its U, which suits insulators: a U favours moments, and an order of charges or orbitals that would open a gap can be missed.", "Spin–orbit coupling takes the ground state's density of states at the Fermi level from 0.26 to 0.32 per eV per atom."]}, "run_times": {"this_property": ["Drawing of randomly displaced supercells: 3 s on 4 vCPUs (Intel Xeon).", "r²SCAN+U single point, 122 runs (spin-polarised): from 39 s (36 atoms, 48 k-points) to 4.2 min (60 atoms, 80 k-points) on 16 vCPUs, summing to 3.1 h.", "phono3py and FourPhonon, phonon Boltzmann transport with three-phonon scattering and randomly sampled four-phonon processes, after a fit of force constants to given forces (12 atoms, 686 three-phonon q-points): 4.1 min on 16 vCPUs (Intel Xeon).", "Together these used 50 vCPU-hours."]}}